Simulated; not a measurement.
{"material": "amorphous Zr₀.₆Ba₀.₄O₁.₆ on 4H-SiC", "family": "amorphous insulators on GaN and silicon carbide", "design": {"channel": "4H-SiC", "host": "Zr", "guest": "Ba", "share": 0.4, "nitrogen": 0}, "what": "band alignment of amorphous Zr₀.₆Ba₀.₄O₁.₆ on 4H-SiC(0001)", "method": "The line-up is the mean of 10 stacks in r²SCAN, and the insulator's edges are the median of 6 vibrating cells in dielectric-dependent PBE0. All were quenched with the learned potential PET-MAD. The channel's edges are HSE06's, with spin–orbit coupling. The code is our DFT code, but for the channel's lattice and spin–orbit shift and the permittivity, which are VASP's. The interfaces are abrupt, with no interlayer. A stack has a gap if r²SCAN gives it over 0.3 eV at its one k-point. The others are averaged in, and the barriers are unsound if they are the majority. The optical permittivity is from r²SCAN in VASP.", "check_against_measurements": {"summary": "Barriers for holes were compared with 18 photoemission values from three groups, mostly of simple oxides on GaN. A change of insulator within one group's values was 0.63 eV off, against 1.03 eV for predicting no change, but among the metal oxides alone it was hardly better than predicting no change. Barriers for electrons failed the same check (1.6 eV off, no better than no change), and oxynitrides, the interface's own dipole and the other properties are unchecked.", "properties": {"barrier for holes": {"bar": "missed, with an error in a change of 0.63 eV, where 0.5 was allowed and predicting no change gives 1.03", "least_change_taken_as_resolved": "0.65 eV"}}, "failed": {"barrier for electrons": "an error in a change of 1.63 eV, against a bar of 0.50 and 1.60 for predicting no change"}}, "known_limit": "Against 12 measured cases on GaN and SiC, ten of this method's conduction edges were within about 0.8 eV, as often high as low. MgO's was about 3 eV too low, and that of an oxide of Al and Ti 1.5 eV too high. So a change in the barrier for electrons between insulators was no better than predicting none.", "caveats": ["By our own rule, a cell is partly crystallised if its cations' strongest Bragg peak is over half a perfect crystal's. Glassy ones have 0.15 to 0.4 of it, and some lie between.", "The hybrid's gaps of these glasses can miss those of real films by about 2 eV either way. Silica's is 9.9 eV against a measured 8.9 (Afanas'ev and Stesmans, 2000), and MgO's barriers on GaN are 2.3 eV for holes and 0.1 for electrons, against a measured 1.2 and 2.8 (Supardan and colleagues, 2019)."], "percent_of_stacks_with_a_gap": 100.0, "channel_gap_ev": 3.137, "values": {"electron_barrier_ev": 0.598, "hole_barrier_ev": 2.03, "insulator_gap_ev": 5.765, "density_g_cm3": 4.974, "optical_permittivity": 3.666}, "standard_errors_of_sampling": {"electron_barrier_ev": 0.182, "hole_barrier_ev": 0.197, "insulator_gap_ev": 0.076, "density_g_cm3": 0.028, "optical_permittivity": 0.031}, "partly_crystallised_but_counted_with_the_rest": {"stacks": "1 of 10", "cells_of_the_glass": "0 of 6"}, "definitions": "The barrier for holes is the channel's valence edge less the insulator's, and that for electrons is the insulator's conduction edge less the channel's. By our own rule, the glass's valence edge passes over one filled level for every 20 anions, which in oxides usually puts it 0.2 to 0.7 eV under the highest, and with nitrogen can put it further. Its conduction edge passes over up to as many empty levels that are spread over fewer than ten atoms.", "run_times": ["r²SCAN and HSE06 on the channel's crystal in our DFT code (8 atoms): 8 s on 16 vCPUs (Intel Xeon).", "melt, quench and vibrations of the glass with PET-MAD, 6 runs (96 atoms): 1,383 to 2,391 s each on 4 vCPUs (AMD EPYC).", "r²SCAN relaxation of the glass in our DFT code, 6 runs (96 atoms): 155 to 1,213 s each on 16 vCPUs (Intel Xeon).", "levels of the glass in our DFT code, once with HSE06 and twice with dielectric-dependent PBE0, 6 runs (96 atoms): 317 to 532 s each on 16 vCPUs (Intel Xeon).", "melt and quench of the insulator on the channel with PET-MAD, 10 runs (271 atoms): 1,001 to 1,258 s each on 16 vCPUs (Intel Xeon).", "r²SCAN relaxation of the stack in our DFT code, 10 runs (367 atoms): 200 to 498 s each on 16 vCPUs (Intel Xeon)."]}